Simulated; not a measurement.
{"formula": "Y2Bi2O7", "space_group": "Cm", "property": "relaxed structure and formation energy", "method": {"name": "r²SCAN", "program": "dft", "known_error": "On oxides and halides in our tests, it missed measured formation enthalpies by 0.07 eV per atom and volumes by 1% on average. Its competing phases and elements may have used any of our builds. Put on one zero, their energies agreed within 0.13 meV per atom in nine of ten, but about one magnetic run in fifty ended in another state."}, "notes": ["A learned potential took the relaxation's first steps, and DFT finished it. No distortion of lower symmetry was looked for, except any that an order of spins or orbitals brings, so the crystal may be unstable against one.", "The values with spin–orbit coupling rest on a further run, with no atom moved. All the others leave it out. In our tests on four compounds of Pb, formation energies lay 0.12 eV per atom below measured enthalpies on average without the coupling, and 0.03 below with it.", "The hull is built from a list of measured and predicted phases of these elements, in the same method. Most of those were relaxed by a learned potential and then loosely by DFT, which in a few left the potential's cell as it was.", "In our tests the cohesive energies of 22 transition metals missed by 0.4 eV per atom on average, and a compound carries its elements' errors in proportion.", "Without spin–orbit coupling, which lowers free atoms of Tl, Pb, Bi and Po, the cohesive energy is too high.", "A label such as Bi1 counts that element's sites, in the structure's order.", "The formation energy is relative to hcp Y (ferromagnetic in r²SCAN, unlike the real metal; the moments lower that metal by about 40 meV per Y atom), rhombohedral Bi and O₂ molecules.", "The gap in r²SCAN is typically 20 to 30% too narrow, by our tests."], "caution": "Some of these results are doubtful; see the notes after them.", "structure": {"cell": {"a": 7.387, "b": 8.129, "c": 5.318, "beta": 96.14}, "sites": [["Y", "4b", 0, 0.2359, 0], ["Bi", "2a", 0.2248, 0, 0.5027], ["Bi", "2a", 0.7373, 0, 0.5279], ["O", "2a", 0.0187, 0, 0.7469], ["O", "2a", 0.4362, 0, 0.7855], ["O", "2a", 0.9793, 0, 0.25], ["O", "4b", 0.2319, 0.2996, 0.7819], ["O", "4b", 0.2924, 0.1912, 0.278]], "relaxed_in": "r²SCAN", "before_relaxation": {"source": "a calculated one from the Alexandria database", "space_group": "Cm", "cell": {"a": 7.468, "b": 8.299, "c": 5.416, "beta": 94.71}, "sites": [["Y", "4b", 0, 0.2315, 0], ["Bi", "2a", 0.2264, 0, 0.4967], ["Bi", "2a", 0.7358, 0, 0.5379], ["O", "2a", 0.0194, 0, 0.7479], ["O", "2a", 0.4426, 0, 0.7699], ["O", "2a", 0.9814, 0, 0.2482], ["O", "4b", 0.2346, 0.2999, 0.79], ["O", "4b", 0.2909, 0.1938, 0.2738]]}}, "values": {"formation_energy_eV_per_atom": -2.317, "energy_above_hull_meV_per_atom": 79, "cohesive_energy_eV_per_atom": 5.29, "band_gap_eV": 1.91, "gap_is_direct": false, "least_direct_gap_eV": 2.07, "density_g_per_cm3": 7.4, "volume_Å3_per_atom": 14.43, "magnetic_order": "none", "formation_energy_with_spin_orbit_eV_per_atom": -2.238, "band_gap_with_spin_orbit_eV": 1.92, "least_direct_gap_with_spin_orbit_eV": 2.09, "dimensions_of_bonding": 3, "is_polar": true, "nearest_neighbours_Å": {"Bi–O": 2.05, "Y–O": 2.2}, "neighbours": {"Y": "7 O at 2.20 to 2.51 Å", "Bi1": "7 O (5 at 2.05 to 2.14 and 2 at 2.85 Å) [distorted BiO₅ trigonal bipyramid]", "Bi2": "7 O (4 at 2.12 to 2.44 and 3 at 2.73 to 2.89 Å)", "O1": "2 Bi at 2.10 and 2.27 Å and 2 Y at 2.36 Å", "O2 and O4": "2 Bi (1 at 2.05 to 2.12 and 1 at 2.73 to 2.85 Å) and 2 Y at 2.20 to 2.45 Å", "O3": "2 Bi at 2.14 and 2.44 Å and 2 Y at 2.35 Å", "O5": "2 Bi at 2.05 and 2.89 Å and 2 Y at 2.32 and 2.51 Å"}, "shortest_distances_of_other_pairs_Å": {"Y–Bi": 3.55, "Bi–Bi": 3.62, "Y–Y": 3.7}, "lowest_mixture_of_other_formulas": [{"formula": "Y3BiO7", "space_group": "P-1", "share_of_atoms": 0.667, "formation_energy_eV_per_atom": -2.997, "structure_is_by_analogy": true}, {"formula": "Bi4O7", "space_group": "P-1", "share_of_atoms": 0.333, "formation_energy_eV_per_atom": -1.197, "structure_is_from": "the Materials Project"}], "energy_above_that_mixture_meV_per_atom": 79}, "notes_on_the_results": {"notes": ["In a separate calculation of its elastic constants at 0 K, a strain lowered the structure's energy, so it came out mechanically unstable. These values are for it undistorted.", "Through its 7 O, Y shares edges with 3 Y and 6 Bi, and corners with 1 Y and 2 Bi. Through its 7 O, each Bi shares edges with 6 Y and 3 Bi, and corners with 2 Y and 1 Bi.", "Another structure of this formula, one from the Materials Project in space group P2_1, lies 35 meV per atom above the crystal.", "No moments survive from a start with parallel spins.", "The band gap is indirect, from the zone-boundary point k = (0.5, 0.5, 0) to a point near k = (0.11, 0, −0.13). The least direct gap lies at the zone-boundary point k = (0.5, 0.5, 0). Here k is in the reciprocal axes of the conventional cell."]}, "run_times": {"relaxation_and_ground_state": ["The learned potential PET-MAD, first guess at the structure, which DFT may not use (11 atoms): 12 s on 4 vCPUs (Intel Xeon).", "r²SCAN single point, 3 runs (11 atoms): from 9 s (48 k-points) to 22 s (240 k-points) on 4 vCPUs (AMD EPYC), summing to 53 s.", "r²SCAN relaxation (11 atoms, 54 k-points, 8 steps): 24 s on 4 vCPUs (AMD EPYC).", "r²SCAN single point with band energies (11 atoms, 54 k-points, bands at 130 k-points): 10 s on 16 vCPUs (AMD EPYC).", "r²SCAN single point with band energies (11 atoms, 54 k-points, bands at 23 k-points): 13 s on 4 vCPUs (AMD EPYC).", "r²SCAN+SOC single point with band energies (11 atoms, 48 k-points, bands at 12 k-points): 9 s on 16 vCPUs (AMD EPYC).", "Together these used 12 vCPU-minutes."]}}